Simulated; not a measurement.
{"formula": "Mg3(PO4)2", "space_group": "P2_1/c", "property": "large polarons", "method": {"name": "r²SCAN, by Fröhlich's model and Feynman's solution of it, from the band masses, the Born charges and the vibrations at Γ", "program": "dft", "known_error": "In our tests on six simple semiconductors and halides, the electrons' coupling lay within 20% of the value that follows from measurements in five (listed by Devreese, arXiv:cond-mat/0004497) and was half of it in CuCl (whose measured phonon we took from memory), and holes, edges of d or f bands and compounds of Pb, Bi or Po weren't tested."}, "notes": ["Masses are in electron masses, at the polar phonons' energy from each band edge, and α is the Fröhlich coupling. The model leaves out short-range forces, which can trap a carrier whatever its α.", "The remaining notes are on the crystal's structure and ground state.", "The gap in r²SCAN is typically 20 to 30% too narrow, by our tests."], "structure": {"cell": {"a": 5.899, "b": 4.735, "c": 10.198, "beta": 90.6}, "sites": [["Mg", "2a", 0, 0, 0], ["Mg", "4e", 0.2614, 0.0121, 0.7228], ["P", "4e", 0.2444, 0.5756, 0.903], ["O", "4e", 0.033, 0.7306, 0.8384], ["O", "4e", 0.2249, 0.2454, 0.3957], ["O", "4e", 0.2437, 0.6876, 0.0445], ["O", "4e", 0.442, 0.6911, 0.8231]], "relaxed_in": "r²SCAN", "starting_structure": "a calculated one from the Materials Project"}, "values": {"electron_frohlich_coupling": 2.07, "electron_polaron_binding_meV": 172, "electron_polaron_mass_m_e": 0.72, "hole_frohlich_coupling": 9.02, "hole_polaron_binding_meV": null, "hole_polaron_mass_m_e": null, "mean_longitudinal_polar_phonon_meV": 81}, "ground_state": {"method": "r²SCAN", "program": "dft", "energy_above_hull_meV_per_atom": 0, "magnetic_order": "none"}, "notes_on_the_results": {"notes": ["ε∞ is 2.54 and ε₀ is 5.92, and 1/ε∞ − 1/ε₀, as a mean over directions, is 0.225. The longitudinal polar modes that screen most lie between 50 and 146 meV.", "Electrons, at Γ: the conductivity mass is 0.48, and α uses ⟨√m⟩² = 0.47. Summed over the polar modes, α is 2.07, and with a mean phonon of 81 meV the length √(ħ/2mω) is 10.0 Å. The polaron is bound by 172 meV, and its mass is 0.72.", "Holes, at Γ: the conductivity mass is 7.0, and α uses ⟨√m⟩² = 9.0. Summed over the polar modes, α is 9.02, and with a mean phonon of 81 meV the length √(ħ/2mω) is 2.3 Å. The polaron is bound by 932 meV, and its mass is 1000. With the band's anisotropy, the coupling adds to the polaron's mass, to first order, as α = 13.20 would in a round band. By direction and band, the masses run from about 2.0 to 64 or more, so one mass stands for them only roughly. The polaron's binding and mass count as no value, since so strongly coupled a carrier may well trap itself and hop, which a large polaron's model doesn't describe. Many carriers would lie further from the edge than the band was followed, so the conductivity mass and the polaron's mass are rough.", "Each band within 0.12 eV of an edge is calculated out to 0.4 Å⁻¹ from it, and interpolated smoothly between the calculated directions. The conductivity mass is from the carriers' mean squared speed in those bands, by Boltzmann's weights. Their kT is set to two fifths of the phonons' energy, so that a parabolic band's current would be carried at that energy.", "For the coupling and the range of masses, a band is taken as a parabola in each direction, which understates α and the polaron's mass where it flattens further out. Where it doesn't reach the phonons' energy, the parabola is fitted where it comes nearest to that, and is rough. In the coupling, a split-off band counts by its Boltzmann factor at 300 K, or is left out if it's over 0.04 eV away and flat in some direction. A polaron's mass is the conductivity mass times the factor that Feynman's whole solution gives for the ellipsoid that best fits its band."]}, "run_times": {"this_property": ["r²SCAN DFPT Γ-point phonons, permittivity and Born charges with their ground state (26 atoms, 36 k-points, further k-points of its own for the field's response): 53 s on 16 vCPUs (AMD EPYC).", "r²SCAN single point with band energies (26 atoms, 36 k-points, bands at 105 k-points): 15 s on 16 vCPUs (AMD EPYC).", "Together these used 18 vCPU-minutes."]}}